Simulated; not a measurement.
{"formula": "Ca2PaIr2", "space_group": "C2/c", "property": "relaxed structure and formation energy", "method": {"name": "r²SCAN", "program": "dft", "known_error": "On compounds of Pa to Cm in our tests, with or without rVV10, it missed over 50 measured formation enthalpies by 0.07 to 0.08 eV per atom and 147 volumes by 2.2% on average. Its competing phases and elements may have used any of our builds. Put on one zero, their energies agreed within 0.13 meV per atom in nine of ten, but about one magnetic run in fifty ended in another state."}, "notes": ["The values with spin–orbit coupling rest on a further run, with no atom moved. All the others leave it out. With Pa to Cm we haven't tested the coupling's effect on the formation energy against measurement, and it can differ much between functionals and between programs.", "The hull is built from a list of measured and predicted phases of these elements, in the same method. Most of those were relaxed by a learned potential and then loosely by DFT, which in a few left the potential's cell as it was.", "In our tests the cohesive energies of 22 transition metals missed by 0.4 eV per atom on average, and a compound carries its elements' errors in proportion.", "In our tests the cohesive energies of Th to Cm missed by up to 1 eV per atom.", "The states at the Fermi level are averaged over about 0.1 eV.", "The formation energy is relative to fcc Ca, tetragonal Pa and fcc Ir.", "Our list of phases has no other structure of this formula, so none was compared.", "Few compounds of Pa have been made, so a missing competing phase is likelier than usual.", "Protactinium has no stable isotope, so this crystal is radioactive.", "DFT can miss strong correlation in the 5f bands of protactinium, so the real states at the Fermi level may be quite different."], "structure": {"cell": {"a": 11.053, "b": 6.344, "c": 7.229, "beta": 98.71}, "sites": [["Ca", "8f", 0.1533, 0.1118, 0.1442], ["Pa", "4e", 0, 0.5666, 0.25], ["Ir", "8f", 0.1482, 0.35, 0.513]], "relaxed_in": "r²SCAN", "before_relaxation": {"source": "a guess, made by putting other elements into another crystal's structure, and relaxing or resizing it with learned potentials", "space_group": "C2/c", "cell": {"a": 11.092, "b": 6.415, "c": 7.253, "beta": 98.89}, "sites": [["Ca", "8f", 0.1524, 0.1119, 0.1451], ["Pa", "4e", 0, 0.5662, 0.25], ["Ir", "8f", 0.1456, 0.3449, 0.5095]]}}, "values": {"formation_energy_eV_per_atom": -0.686, "energy_above_hull_meV_per_atom": 0, "cohesive_energy_eV_per_atom": 5.64, "band_gap_eV": 0.0, "states_at_fermi_level_per_eV_per_atom": 0.44, "unenhanced_sommerfeld_coefficient_mJ_per_K2_per_mol_of_atoms": 1.05, "density_g_per_cm3": 9.22, "volume_Å3_per_atom": 25.05, "magnetic_order": "none", "formation_energy_with_spin_orbit_eV_per_atom": -0.675, "band_gap_with_spin_orbit_eV": 0.0, "states_at_fermi_level_with_spin_orbit_per_eV_per_atom": 0.43, "dimensions_of_bonding": 3, "is_polar": false, "nearest_neighbours_Å": {"Pa–Ir": 2.6, "Ca–Ir": 3.06}, "neighbours": {"Ca": "6 Ir (4 at 3.06 to 3.10 and 2 at 3.54 to 3.68 Å), 4 Pa at 3.49 to 3.98 Å and 7 Ca at 3.65 to 4.00 Å", "Pa": "4 Ir (2 at 2.60 and 2 at 2.69 Å), 8 Ca at 3.49 to 3.98 Å and 2 Pa at 3.71 Å", "Ir": "2 Pa at 2.60 and 2.69 Å, 1 Ir at 2.62 Å and 6 Ca (4 at 3.06 to 3.10 and 2 at 3.54 to 3.68 Å)"}, "lowest_mixture_of_other_formulas": [{"formula": "CaPaIr2", "space_group": "Pmmn", "share_of_atoms": 0.533, "formation_energy_eV_per_atom": -0.793, "structure_is_by_analogy": true}, {"formula": "Ca4Ir", "space_group": "I4_1/amd", "share_of_atoms": 0.333, "formation_energy_eV_per_atom": -0.276, "structure_is_by_analogy": true}, {"formula": "PaIr", "space_group": "Cmcm", "share_of_atoms": 0.133, "formation_energy_eV_per_atom": -0.969, "structure_is_by_analogy": true}], "energy_above_that_mixture_meV_per_atom": -42}, "notes_on_the_results": {"notes": ["DFT reaches this structure both by itself and after a learned potential has taken the relaxation's first steps. No distortion of lower symmetry was looked for, except any that an order of spins or orbitals brings, so the crystal may be unstable against one.", "The relaxed crystal is itself among the listed phases, one built by analogy with a form of Ca₂Ir₂Si.", "No lower state came from starting with parallel or opposed spins."]}, "run_times": {"relaxation_and_ground_state": ["The learned potential PET-MAD, first guess at the structure, which DFT may not use (10 atoms): 15 s on 4 vCPUs (AMD EPYC).", "r²SCAN single point, 4 runs (10 atoms): from 22 s (48 k-points, spin-polarised) to 32 s (36 k-points, spin-polarised) on 4 vCPUs (Intel Xeon), summing to 1.8 min.", "r²SCAN single point, 9 runs: from 10 s (10 atoms, 120 k-points, spin-polarised, light settings) to 52 s (20 atoms, 72 k-points, spin-polarised, light settings) on 16 vCPUs (Intel Xeon), summing to 3.7 min.", "r²SCAN relaxation, 3 runs (10 atoms): from 11 s (72 k-points, 6 steps) to 29 s (180 k-points, 8 steps) on 16 vCPUs (Intel Xeon), summing to 61 s.", "r²SCAN single point with band energies (10 atoms, 180 k-points, bands at 283 k-points): 22 s on 16 vCPUs (Intel Xeon).", "r²SCAN single point with density of states (10 atoms, 75 k-points, 600-point k-mesh for the density of states): 18 s on 16 vCPUs (Intel Xeon).", "r²SCAN+SOC single point with density of states (10 atoms, 75 k-points, 600-point k-mesh for the density of states): 80 s on 16 vCPUs (Intel Xeon).", "Together these used 1.9 vCPU-hours."]}}